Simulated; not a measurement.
{"material": "amorphous SiO₂/largely crystalline HfO₂ with an oxide layer of 75% Gd and 25% Ba", "family": "dipole layers between amorphous silica and largely crystalline hafnia", "design": {"dopant": "Ba", "codopant": "Gd", "share": 75}, "added_cations_1e14_per_cm2": {"Ba": 1.81, "Gd": 5.44}, "method": "Learned potentials made this structure. NEP89 quenched the two films, and PET-MAD relaxed them, and then, with every mass set to 25 u, melted the middle of the stack at 5000 K, held it at 3200 K for 4.5 ps, cooled it to 1400 K in 9 ps and then to 100 K, and relaxed it. r²SCAN in VASP at 420 eV (PAW, Γ point, dipole correction) then relaxed it for up to 12 steps, towards 0.12 eV/Å. Atoms tagged 0 stayed where the potentials put them, and those tagged 2 moved as one body. A threshold shift is the vacuum step of a blank, which is the same stack with a layer of HfO₂, less this stack's. The learned potential is poor for open 4f shells, so it melted Y in place of Gd, and only the DFT relaxation tells the two apart. There Gd is trivalent, with its 4f electrons held in the core, so their levels are left out of the gap. Our DFT code has no PAW file of Eu, Gd or Yb with 4f in the core, so VASP calculated these cells. The undoped ones are our DFT code's.", "check_against_measurements": "This method missed its check: for six elements, differences between mean shifts were 0.32 V off, where 0.25 was allowed and predicting no change gives 0.44. That supports a large change's direction, and not its size. The other quantities are unchecked. No measured shift was compared for Ba. Measured with Gd alone, in other stacks: about −0.35 V from a cap of unknown dose, though +0.11 V without the gate's silicon overlayer (Caraveo-Frescas et al., Applied Physics Letters, 2012).", "limits": "There is no silicon channel, gate metal or fixed charge, and the layer was put at the interface by hand. The potentials have no explicit long-range electrostatics. PET-MAD's energies favour large dipoles more than r²SCAN's do, so it probably exaggerates differences between layers. The slab's free faces can set its gap. The melt's height is fixed by an assumed volume for each oxide, which the added thickness mostly repeats.", "note": "This is one small glass. Its step scatters from glass to glass by 0.6 to 1.2 V, depending on the layer, so only the mean of many is a prediction. A state's shares are of its weight inside VASP's PAW spheres, and another division would give other shares.", "zero_of_the_shifts": "The blank only adds HfO₂ to HfO₂, which should shift nothing, yet its vacuum step lies 0.26 ± 0.05 V from that of the stack with no layer, for an unknown cause. So the zero of these shifts is unsure by about that much, and those from the blank were mostly more negative than the measured ones.", "threshold_shift_of_all_cells_V": {"mean": -0.857, "standard_error": 0.074, "cells": 128, "mean_from_the_stack_with_no_layer": -0.592}, "r2SCAN": {"vacuum_step_hafnia_less_silica_eV": 0.9, "slab_gap_eV": 2.174, "highest_filled_state_shares": {"O": 0.88, "Si": 0.0, "Hf": 0.12, "Gd": 0.0, "Ba": 0.0}, "lowest_empty_state_shares": {"O": 0.14, "Si": 0.0, "Hf": 0.81, "Gd": 0.05, "Ba": 0.0}, "threshold_shift_V": -2.677, "largest_force_left_eV_per_angstrom": 0.182, "dopants": {"Ba": {"effective_coordination_number": 4.19, "oxygen_bond_angstrom": 2.599, "share_of_its_oxygens_on_Si": 0.89, "share_of_its_oxygens_on_Hf": 0.11}, "Gd": {"effective_coordination_number": 5.97, "oxygen_bond_angstrom": 2.327, "share_of_its_oxygens_on_Si": 0.48, "share_of_its_oxygens_on_Hf": 0.6}}, "Si_O_Si_bridges": 40, "oxygens_on_one_Si": 16, "O_O_bonds": 0}, "structure_from_the_learned_potentials": {"cell_angstrom": [10.5, 10.5, 30.0], "elements": "O O Si O Si Si Si O O O O Si O O O O O O O Si O Si O Si O Si Si O O Si O Si O O O O O Si O O Si O Si Si O O Si O O O O Si Si O O O Si O Si O O O O O O O O Si O Si Si O O O O O Hf O O Hf Hf Hf O O Hf O O O O O Hf O O Hf Hf Hf Hf O O O O O Hf O Hf O O O Hf O O O O O O O Hf Hf Hf Hf Hf O Hf Hf O O O O O O Hf O O Hf O O O Hf O O Hf O O O O O Gd O O O O Gd O Gd Gd O Ba O O Gd Ba Gd O", "tags": "1010111001001001011010101001001001000011101110100000010011100111011000101121211111112112222112121211112112212112222211111121211111112111122111111111111111111111111", "positions_angstrom": [[3.544, 1.174, 10.181], [4.858, 1.587, 7.865], [5.173, 7.12, 9.661], [4.294, 5.002, 6.944], [0.952, 4.041, 11.673], [2.728, 1.594, 11.582], [5.62, 5.393, 14.941], [9.667, 4.363, 6.348], [8.791, 8.791, 8.491], [1.652, 0.406, 11.954], [9.619, 6.216, 8.011], [8.195, 3.984, 6.969], [4.519, 6.821, 11.132], [8.882, 0.385, 5.397], [7.023, 5.058, 6.613], [10.261, 4.068, 10.493], [2.601, 3.229, 6.132], [3.724, 1.834, 12.779], [8.017, 2.701, 10.956], [2.325, 1.642, 6.233], [5.407, 6.254, 13.543], [7.65, 1.052, 6.243], [3.397, 8.045, 13.267], [9.894, 7.629, 8.748], [7.122, 0.038, 11.282], [5.708, 5.776, 7.201], [1.197, 8.036, 6.472], [9.408, 5.957, 12.828], [0.794, 8.129, 8.069], [0.125, 5.529, 6.918], [6.131, 8.425, 9.868], [8.999, 10.402, 8.497], [2.305, 1.253, 7.836], [10.328, 7.239, 15.798], [0.942, 1.291, 5.49], [7.701, 0.554, 7.795], [5.988, 5.991, 8.788], [3.509, 1.893, 8.743], [8.005, 7.937, 11.629], [10.019, 7.25, 10.338], [4.782, 7.398, 12.661], [0.524, 9.231, 5.62], [6.815, 8.934, 11.25], [3.333, 8.643, 14.879], [0.329, 3.436, 13.06], [8.339, 3.732, 8.566], [9.669, 8.488, 14.894], [3.242, 3.494, 8.752], [4.696, 9.592, 7.309], [5.389, 7.23, 6.539], [7.774, 2.646, 6.19], [4.857, 0.524, 6.608], [4.173, 8.086, 7.216], [8.067, 5.402, 10.663], [3.883, 7.493, 8.71], [3.593, 0.827, 5.624], [8.696, 3.987, 10.118], [4.872, 8.917, 15.226], [8.903, 6.587, 11.462], [1.544, 5.079, 7.578], [6.196, 0.616, 5.709], [9.027, 1.161, 12.699], [4.208, 4.781, 15.384], [2.608, 10.118, 15.014], [0.556, 6.672, 5.851], [9.272, 0.494, 9.985], [1.557, 5.49, 12.073], [10.387, 0.167, 5.977], [2.803, 8.039, 6.356], [2.924, 4.26, 7.347], [8.412, 1.096, 11.23], [10.269, 0.291, 7.587], [5.235, 2.65, 21.244], [8.615, 0.868, 21.789], [6.246, 4.419, 22.779], [10.491, 6.801, 19.207], [1.971, 6.165, 23.756], [5.362, 5.825, 20.759], [3.158, 0.892, 19.882], [1.87, 6.0, 19.997], [5.739, 1.779, 17.541], [4.209, 9.294, 19.366], [9.879, 1.587, 17.866], [8.7, 7.818, 21.653], [9.656, 0.916, 23.534], [8.167, 2.773, 20.23], [2.784, 2.655, 21.88], [6.245, 0.918, 22.787], [8.442, 2.666, 23.881], [3.301, 7.917, 23.718], [7.134, 6.171, 22.161], [9.717, 4.598, 15.172], [1.58, 4.472, 16.0], [1.972, 9.662, 23.76], [5.973, 5.92, 18.855], [7.135, 2.668, 22.162], [1.963, 2.688, 19.964], [8.44, 6.161, 23.876], [7.736, 5.97, 20.051], [2.496, 7.511, 15.626], [1.196, 1.748, 15.579], [7.616, 7.015, 17.984], [9.658, 4.417, 23.521], [9.971, 9.961, 15.57], [2.526, 0.909, 16.694], [3.297, 0.915, 23.707], [0.22, 2.659, 22.818], [8.376, 9.403, 17.71], [7.135, 9.669, 22.164], [8.665, 4.538, 21.828], [2.681, 5.955, 21.808], [8.44, 9.663, 23.887], [0.219, 6.164, 22.821], [0.219, 9.662, 22.829], [6.244, 7.918, 22.788], [0.932, 4.412, 24.594], [4.229, 4.429, 21.844], [4.22, 0.932, 21.915], [8.624, 0.612, 16.671], [9.145, 4.454, 19.789], [0.003, 3.203, 16.543], [5.38, 4.124, 18.009], [9.657, 7.917, 23.53], [8.734, 8.015, 19.501], [3.299, 4.418, 23.706], [2.575, 5.973, 18.067], [5.15, 9.833, 20.986], [2.552, 9.969, 21.836], [9.164, 2.12, 15.312], [6.672, 0.902, 16.008], [3.276, 4.273, 17.074], [7.635, 9.657, 20.179], [0.931, 0.917, 24.603], [8.909, 0.812, 19.733], [9.2, 4.386, 17.758], [6.912, 4.431, 14.667], [2.443, 8.151, 19.725], [1.97, 2.664, 23.754], [0.93, 7.911, 24.601], [5.124, 7.748, 18.521], [1.445, 10.059, 20.185], [10.141, 9.486, 19.637], [3.208, 4.318, 19.904], [0.463, 1.342, 20.287], [2.024, 9.929, 18.015], [8.085, 8.137, 15.067], [8.703, 3.481, 13.641], [5.704, 8.738, 12.429], [1.946, 2.719, 17.905], [0.015, 8.677, 13.503], [7.419, 1.309, 18.392], [1.35, 7.787, 17.474], [1.978, 2.952, 11.091], [6.441, 8.579, 16.725], [0.463, 0.609, 13.831], [6.12, 6.374, 16.144], [5.477, 0.646, 13.752], [4.873, 10.493, 17.885], [4.03, 2.216, 16.471], [0.9, 5.682, 14.242], [1.697, 8.367, 11.309], [8.361, 5.953, 16.164], [0.619, 4.293, 20.13]]}, "structure_after_r2SCAN": {"cell_angstrom": [10.5, 10.5, 30.0], "elements": "O O Si O Si Si Si O O O O Si O O O O O O O Si O Si O Si O Si Si O O Si O Si O O O O O Si O O Si O Si Si O O Si O O O O Si Si O O O Si O Si O O O O O O O O Si O Si Si O O O O O Hf O O Hf Hf Hf O O Hf O O O O O Hf O O Hf Hf Hf Hf O O O O O Hf O Hf O O O Hf O O O O O O O Hf Hf Hf Hf Hf O Hf Hf O O O O O O Hf O O Hf O O O Hf O O Hf O O O O O Gd O O O O Gd O Gd Gd O Ba O O Gd Ba Gd O", "tags": "1010111001001001011010101001001001000011101110100000010011100111011000101121211111112112222112121211112112212112222211111121211111112111122111111111111111111111111", "positions_angstrom": [[3.623, 1.175, 10.165], [4.858, 1.587, 7.865], [5.173, 7.108, 9.668], [4.294, 5.002, 6.944], [0.96, 3.954, 11.654], [2.759, 1.61, 11.528], [5.665, 5.422, 14.999], [9.667, 4.363, 6.348], [8.791, 8.791, 8.491], [1.699, 0.405, 11.851], [9.619, 6.216, 8.011], [8.195, 3.984, 6.969], [4.576, 6.781, 11.147], [8.882, 0.385, 5.397], [7.023, 5.058, 6.613], [10.247, 4.066, 10.487], [2.601, 3.229, 6.132], [3.695, 1.901, 12.761], [7.992, 2.709, 10.923], [2.325, 1.642, 6.233], [5.407, 6.302, 13.618], [7.65, 1.052, 6.243], [3.399, 8.048, 13.214], [9.894, 7.629, 8.748], [7.075, 0.045, 11.193], [5.708, 5.776, 7.201], [1.197, 8.036, 6.472], [9.374, 5.889, 12.79], [0.794, 8.129, 8.069], [0.125, 5.529, 6.918], [6.115, 8.424, 9.843], [8.999, 10.402, 8.497], [2.305, 1.253, 7.836], [10.369, 7.337, 15.791], [0.942, 1.291, 5.49], [7.701, 0.554, 7.795], [5.988, 5.991, 8.788], [3.509, 1.893, 8.743], [8.001, 7.947, 11.596], [10.016, 7.238, 10.328], [4.807, 7.405, 12.667], [0.524, 9.231, 5.62], [6.802, 8.94, 11.224], [3.382, 8.644, 14.829], [0.352, 3.134, 12.924], [8.339, 3.732, 8.566], [9.696, 8.49, 14.765], [3.242, 3.494, 8.752], [4.696, 9.592, 7.309], [5.389, 7.23, 6.539], [7.774, 2.646, 6.19], [4.857, 0.524, 6.608], [4.173, 8.086, 7.216], [8.05, 5.42, 10.618], [3.883, 7.493, 8.71], [3.593, 0.827, 5.624], [8.682, 3.996, 10.116], [4.928, 8.873, 15.167], [8.894, 6.587, 11.45], [1.544, 5.079, 7.578], [6.196, 0.616, 5.709], [8.921, 1.131, 12.683], [4.308, 4.708, 15.418], [2.691, 10.12, 14.971], [0.556, 6.672, 5.851], [9.264, 0.504, 9.978], [1.548, 5.386, 12.12], [10.387, 0.167, 5.977], [2.803, 8.039, 6.356], [2.924, 4.26, 7.347], [8.357, 1.103, 11.204], [10.269, 0.291, 7.587], [5.481, 2.6, 21.06], [8.85, 0.792, 21.609], [6.485, 4.37, 22.597], [10.641, 6.662, 19.141], [2.211, 6.116, 23.574], [5.568, 5.735, 20.577], [3.334, 0.858, 19.751], [2.059, 5.937, 19.865], [5.888, 1.842, 17.496], [4.372, 9.289, 19.266], [10.027, 1.575, 17.712], [8.929, 7.768, 21.489], [9.896, 0.867, 23.352], [8.448, 2.729, 20.101], [3.038, 2.632, 21.715], [6.484, 0.869, 22.604], [8.682, 2.617, 23.698], [3.54, 7.868, 23.535], [7.373, 6.122, 21.979], [9.926, 4.646, 15.051], [1.726, 4.513, 16.02], [2.211, 9.613, 23.577], [6.174, 5.911, 18.682], [7.374, 2.618, 21.979], [2.121, 2.617, 19.875], [8.68, 6.112, 23.694], [7.924, 5.934, 19.9], [2.525, 7.486, 15.528], [1.334, 1.795, 15.492], [7.801, 7.066, 17.885], [9.898, 4.368, 23.339], [9.902, 10.044, 15.262], [2.612, 0.928, 16.635], [3.536, 0.866, 23.525], [0.459, 2.61, 22.635], [8.556, 9.496, 17.521], [7.374, 9.62, 21.982], [8.883, 4.513, 21.669], [2.923, 5.834, 21.62], [8.679, 9.614, 23.705], [0.458, 6.115, 22.638], [0.458, 9.613, 22.647], [6.483, 7.869, 22.606], [1.171, 4.363, 24.412], [4.481, 4.367, 21.672], [4.472, 0.894, 21.755], [8.709, 0.702, 16.514], [9.369, 4.458, 19.662], [0.156, 3.24, 16.438], [5.614, 4.046, 17.906], [9.896, 7.868, 23.347], [8.934, 7.958, 19.395], [3.538, 4.369, 23.524], [2.76, 6.017, 17.97], [5.396, 9.826, 20.818], [2.819, 9.927, 21.673], [9.325, 2.2, 15.198], [6.788, 1.13, 15.881], [3.388, 4.232, 17.148], [7.859, 9.594, 20.005], [1.17, 0.868, 24.421], [9.109, 0.754, 19.53], [9.361, 4.374, 17.647], [7.017, 4.563, 14.657], [2.563, 8.11, 19.631], [2.21, 2.615, 23.572], [1.169, 7.862, 24.419], [5.303, 7.739, 18.498], [1.622, 9.99, 20.094], [10.372, 9.372, 19.402], [3.392, 4.216, 19.605], [0.637, 1.257, 20.119], [2.199, 9.923, 17.929], [8.121, 8.081, 14.925], [8.744, 3.562, 13.558], [5.704, 8.752, 12.409], [2.025, 2.68, 17.824], [0.109, 8.46, 13.404], [7.57, 1.32, 18.287], [1.433, 7.829, 17.467], [2.003, 2.938, 10.963], [6.549, 8.645, 16.708], [0.485, 0.836, 13.718], [6.139, 6.36, 16.254], [5.433, 0.685, 13.776], [5.124, 10.442, 17.808], [4.134, 2.174, 16.482], [1.124, 5.874, 14.308], [1.668, 8.406, 11.312], [8.464, 5.959, 16.06], [0.821, 4.226, 20.028]]}, "run_times": ["melt and quench of 2 cells with the learned potential PET-MAD, 64 runs (163 atoms): 2,073 to 5,103 s each on 4 vCPUs (AMD EPYC, Intel Xeon).", "r²SCAN relaxation in VASP, 128 runs (163 atoms): 1,079 to 4,768 s each on 16 vCPUs (AMD EPYC, Intel Xeon).", "HSE06 single point in VASP, 4 runs (163 atoms): 1,829 to 2,457 s each on 16 vCPUs (AMD EPYC, Intel Xeon)."]}